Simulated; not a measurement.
{"film": "amorphous La₂O₃", "gas": "H₂", "bond": "La–O", "reaction": "La–O + H₂ → La–H + H–O", "method": "Plane-wave PAW DFT in VASP 6.6.1, at Γ, in fixed periodic cells with one molecule and no spin. The learned potential PET-MAD, with D3(BJ), proposed paths from each bond's roomiest sides, chose the bonds that DFT repeats, and chose the optimiser's steps. r²SCAN+rVV10 converged every minimum and saddle on its own forces at 400 eV, and relaxed down both sides of each saddle. Vibrations, and the energies that an outcome or a doubt quotes, are also at those settings. The other energies are single points at those structures, at 600 eV and with harder PAW datasets for most non-metals, in r²SCAN+rVV10, r²SCAN, rev-vdW-DF2 and PBE0-D3(BJ), of which the last three may prefer other structures. The top and the products were also tried as a triplet and with opposed spins, in r²SCAN+rVV10.", "cells": "The film is modelled by 6 periodic cells, with no surface, which were chosen from 9 for a low energy and a wide gap. First the learned potential PET-MAD-S 1.6 quenched them from the melt at a median of about 400 K/ps, with springs to keep hot anions from pairing. r²SCAN, in an earlier build of our DFT code, then aged each by keeping whichever of over 100 local disturbances lowered it, and r²SCAN+rVV10 relaxed it to zero stress. This record uses 3 of them, with their atoms relaxed again in VASP.", "atoms_in_a_cell": {"La": 42, "O": 63}, "check_against_measurements": "These reactions missed our check against the literature, which is thin, and covers only H₂O and H₂ at Si–O, Ge–O, Si–Si and Si–N. With zero-point energies, r²SCAN+rVV10's lowest energies of reaction were 0.5 to 1.6 eV under four measured enthalpies, in silica, a sodium silicate and amorphous silicon, with one sign right. That mean error of 1.1 eV, or 530% of their size, misses both our first mark of 35% and the looser 0.3 eV that replaced it. Looking afterwards, we found each measured value between our lowest and typical ones, so these quickly made cells' most strained bonds are probably weaker than those that such measurements see. Only two of three measured orders were right, as H₂ came out harder to free from silicon than from its nitride. Two barriers met their mark of 25% on average, which says little: H₂'s release from silicon was 36% too high, and SiO₂'s typical barrier for H₂O matched a value that a model only extrapolates from the growth of cracks.", "known_errors": "In 14 such reactions of small molecules, all four functionals put the top too low against CCSD(T), by 0.16 to 0.23 eV on average (12 to 18%). So their agreement doesn't bound the error, and a rate may be 10³ to 10⁴ times too high at 25 °C, though tunnelling would raise the true one. Their energies of reaction were 0.03 to 0.05 eV off (4 to 8%). At 26 bonds in films, none of them a sulphide or selenide, our second DFT code agreed in r²SCAN+rVV10 to about 0.01 eV (1 to 2%). So did a 2×2×2 mesh, but for In₂O₃ and silicon's Si–Si, where it was 0.05 to 0.08 eV higher (3 to 13%). The search can miss the molecule's lowest pose near a bond, which leaves a barrier too low. The rest is by the learned potential. In a cell twice as wide, tops moved by 0.05 eV on average (3%) and products by 0.08 eV (13%), mostly down. The choice of random bonds leaves a typical value unsure by about 0.2 eV (11% of a top, and 27% of an energy of reaction), and a lowest value depends on these cells' few most strained bonds. The search is less sure in a film with a metal. In three of six such cases, twice the effort found a top or products 0.3 to 0.4 eV lower (about half the lowest values' mean size). It moved medians by up to 0.4 eV (45% of their mean size) for H₂O, and by up to 1.9 eV (160%) for HBr in Al₂O₃, so a large molecule's typical values in a dense film mean little.", "definitions": "The molecule H–Y splits across one of the film's bonds M–X, to give M–Y and X–H. Here M is La, X is O, and Y is the molecule's other H. At a metal, Y usually ends among several cations, of which M is only one and needn't be the nearest, so a film's different bonds can give much the same products. Energies over the free gas include the strain of making room in a cell of fixed volume, which a surface would spare, and which can outweigh the bonds' own energies in a dense film or for a large molecule. The molecule reacts alone, inside the film. A second molecule, a surface, a charge or a radical can lower the barrier greatly. Other reactions, as where H goes to an atom that isn't bonded to M, weren't searched, and may be easier or end lower. These products too may lie lower once they have moved further apart. The top is the path's highest saddle, and the barrier counts from the lowest minimum found before it, which is usually the intact molecule near the bond or bound to M. Its way through the film to that minimum isn't included, and may be the slower step. The potential also proposed other forms of the molecule and of the products near the path's two ends, and the ways between those and the path weren't followed. The energy of reaction is that of the products' lowest form found. Where the film relaxed lower once the gas was taken away, energies count from that. Rates are for one bond, by harmonic transition-state theory, with no tunnelling or back reaction. Only the molecule, M, X and X's own H vibrate, none more softly than 60 cm⁻¹. A prefactor goes with the barrier as given, and so holds the zero-point term. The rate at 1 bar is the rate once there times the chance that a molecule is there, in equilibrium with an ideal gas, and free energies have each gas at 1 bar. The film needn't last at these temperatures.", "search": "The cells have 752 such bonds. The potential searched 24 at random, and 24 more whose tops or products were their cell's lowest in a quicker look at the rest. At the random ones it found a saddle at 13, products that didn't last at 9, the molecule splitting at another bond first at 1 and the molecule falling apart once it was put there at 1. Those counts aren't DFT's. At each bond with a barrier the potential then tried eight more poses of the intact molecule, and any in which the film had moved far or settled was passed over. DFT relaxed the lowest if it looked likely to add at least 0.08 eV and a tenth to the barrier, beyond any lasting change of the film at the path's start. ", "summary_eV": {"the lowest top over the free gas": {"r²SCAN+rVV10": 0.11, "r²SCAN": 0.23, "rev-vdW-DF2": 0.18, "PBE0-D3(BJ)": 0.05, "note": "Of the 5 bonds studied, the molecule gives products that would hardly last at 1 and falls apart from a start with the bond already open at 1. The lowest start from which it falls apart lies about 1.0 eV over the free gas, in r²SCAN+rVV10. M and X stay bonded."}, "the barrier at the bond with the lowest top": {"r²SCAN+rVV10": 0.1, "r²SCAN": 0.1, "rev-vdW-DF2": 0.12, "PBE0-D3(BJ)": 0.11, "note": "Of the 5 bonds studied, the molecule gives products that would hardly last at 1 and falls apart from a start with the bond already open at 1. M and X stay bonded."}, "the lowest energy of reaction": {"r²SCAN+rVV10": -0.83, "r²SCAN": -0.7, "rev-vdW-DF2": -0.68, "PBE0-D3(BJ)": -1.05, "note": "M and X stay bonded."}, "a typical top over the free gas": {"r²SCAN+rVV10": 0.87, "r²SCAN": 0.99, "rev-vdW-DF2": 0.95, "PBE0-D3(BJ)": 0.76, "note": "It's over 2 bonds. The potential found a path of this reaction's own at only 14 of 24 random bonds. Of the 3 typical bonds studied, the molecule falls apart from a start with the bond already open at 1. M and X stay bonded at 2 of them. A doubt at one of them: With the gas taken from the path's start, the film relaxes to a form 0.15 eV over its first, so energies over the bare film may be too high by as much, and the barrier off by as much. With the final settings the products lie 0.01 eV under the top, so they would hardly last, and this top doesn't count as the lowest."}, "a typical barrier": {"note": "None is given at a metal, where it would mostly measure dragging a bound molecule from another cation to a crowded bond."}, "a typical energy of reaction": {"r²SCAN+rVV10": 0.6, "r²SCAN": 0.71, "rev-vdW-DF2": 0.71, "PBE0-D3(BJ)": 0.36, "note": "It's over 3 bonds. The potential found a path of this reaction's own at only 14 of 24 random bonds. M and X stay bonded at 2 of them. A doubt at one of them: With the gas taken from the path's start, the film relaxes to a form 0.15 eV over its first, so energies over the bare film may be too high by as much, and the barrier off by as much. With the final settings the products lie 0.01 eV under the top, so they would hardly last, and this top doesn't count as the lowest."}}, "methods_agree_on": {"the sign of the lowest energy of reaction": true, "the sign of a typical energy of reaction": true, "the order of the bonds' tops": true, "the order of their energies of reaction": true}, "bonds": [{"cell": 1, "atoms_M_and_X": [28, 92], "chosen_for": "a low top and low products", "outcome": "The path has one saddle. M and X stay bonded in the products.", "over_the_free_gas_and_the_bare_film_eV": {"before the top": {"r²SCAN+rVV10": 0.09, "r²SCAN": 0.21, "rev-vdW-DF2": 0.14, "PBE0-D3(BJ)": 0.04}, "top": {"r²SCAN+rVV10": 0.21, "r²SCAN": 0.33, "rev-vdW-DF2": 0.27, "PBE0-D3(BJ)": 0.16}, "products": {"r²SCAN+rVV10": -0.83, "r²SCAN": -0.7, "rev-vdW-DF2": -0.68, "PBE0-D3(BJ)": -1.05}}, "barrier_eV": {"r²SCAN+rVV10": 0.12, "r²SCAN": 0.13, "rev-vdW-DF2": 0.13, "PBE0-D3(BJ)": 0.11}, "r²SCAN+rVV10": {"zero-point_energies_to_add_eV": {"before the top": 0.15, "top": 0.1, "products": 0.19}, "top's_imaginary_wavenumber_with_the_rest_of_the_film_held_per_cm": 428, "bare_film": {"M's_neighbours_Å": "O 2.39, O 2.40, O 2.43, O 2.48, O 2.48, O 2.64", "X's_neighbours_Å": "La 2.30, La 2.36, La 2.39", "angles_at_X_from_M_degrees": [105, 106], "distances_Å": {"M–X": 2.39}, "Bader_charges": {"M": 2.1, "X": -1.36}, "gap_at_Γ_eV": {"r²SCAN+rVV10": 3.77, "PBE0-D3(BJ)": 5.65}}, "before the top": {"distances_Å": {"M–X": 2.41, "M–Y": 2.59, "Y–H": 0.77, "X–H": 2.31}, "Bader_charges": {"M": 2.09, "X": -1.35, "Y": -0.14, "H": 0.09}, "Y's_neighbours_Å": "H 0.77, La 2.59, La 2.63", "gap_at_Γ_eV": {"r²SCAN+rVV10": 3.82, "PBE0-D3(BJ)": 5.7}}, "top": {"distances_Å": {"M–X": 2.51, "M–Y": 2.55, "Y–H": 0.89, "X–H": 1.46}, "Bader_charges": {"M": 2.09, "X": -1.32, "Y": -0.41, "H": 0.3}, "gap_at_Γ_eV": {"r²SCAN+rVV10": 3.83, "PBE0-D3(BJ)": 5.69}}, "products": {"distances_Å": {"M–X": 2.63, "M–Y": 2.62, "Y–H": 2.63, "X–H": 0.99}, "Bader_charges": {"M": 2.1, "X": -1.42, "Y": -0.65, "H": 0.64}, "Y's_neighbours_Å": "La 2.45, La 2.50, La 2.54, La 2.62", "other_bonds_changed": {"made": {"La–H(Y)": 2, "La–O": 1}, "parted": {"La–O": 1}}, "gap_at_Γ_eV": {"r²SCAN+rVV10": 3.88, "PBE0-D3(BJ)": 5.65}}, "atoms_about_M_at_the_top_Å": "La(M) 0.00 0.00 0.00; O -0.37 2.00 1.17; O 2.27 -0.15 0.80; H(H) -1.67 -0.12 -1.78; O -2.14 -0.17 1.23; O 0.00 -2.29 0.96; O(X) -0.96 -1.40 -1.85; H(Y) -1.89 0.71 -1.55; O 1.40 0.66 -2.13; La -0.22 -3.54 -1.13; La 0.67 -1.01 -3.64; O -1.33 3.37 -2.26; La -4.32 0.44 0.06; O -4.20 -0.45 -2.00; La -3.42 2.30 -3.01", "rates": {"25 °C": {"log10_prefactor_per_s": 13.5, "log10_rate_once_there_per_s": 11.4, "log10_rate_at_1_bar_per_s": 2.5, "its_range_over_the_methods": [0.4, 3.4], "free_energy_of_reaction_eV": -0.33}, "400 °C": {"log10_prefactor_per_s": 13.0, "log10_rate_once_there_per_s": 12.0, "log10_rate_at_1_bar_per_s": 4.8, "its_range_over_the_methods": [3.9, 5.2], "free_energy_of_reaction_eV": 0.16}, "900 °C": {"log10_prefactor_per_s": 12.7, "log10_rate_once_there_per_s": 12.2, "log10_rate_at_1_bar_per_s": 5.6, "its_range_over_the_methods": [5.1, 5.9], "free_energy_of_reaction_eV": 0.81}}}}, {"cell": 2, "atoms_M_and_X": [34, 80], "chosen_for": "being typical", "no_result": "r²SCAN+rVV10 gave no result here. The search hadn't ended after 131 DFT calculations."}, {"cell": 2, "atoms_M_and_X": [38, 79], "chosen_for": "being typical", "outcome": "The path has one saddle. The barrier counts from another minimum of the molecule's, which lies 0.17 eV under the path's start. The molecule rests on another atom than M, and the barrier includes its move from there, where it may split more easily. The products' lowest form is 0.08 eV under the path's own end. M and X stay bonded in the products.", "over_the_free_gas_and_the_bare_film_eV": {"before the top": {"r²SCAN+rVV10": 0.44, "r²SCAN": 0.56, "rev-vdW-DF2": 0.5, "PBE0-D3(BJ)": 0.37}, "top": {"r²SCAN+rVV10": 0.78, "r²SCAN": 0.9, "rev-vdW-DF2": 0.85, "PBE0-D3(BJ)": 0.69}, "products": {"r²SCAN+rVV10": 0.41, "r²SCAN": 0.51, "rev-vdW-DF2": 0.54, "PBE0-D3(BJ)": 0.07}}, "barrier_eV": {"r²SCAN+rVV10": 0.34, "r²SCAN": 0.34, "rev-vdW-DF2": 0.35, "PBE0-D3(BJ)": 0.32}, "r²SCAN+rVV10": {"zero-point_energies_to_add_eV": {"before the top": 0.16, "top": 0.14, "products": 0.21}, "top's_imaginary_wavenumber_with_the_rest_of_the_film_held_per_cm": 388, "bare_film": {"M's_neighbours_Å": "O 2.25, O 2.31, O 2.31, O 2.41, O 2.53", "X's_neighbours_Å": "La 2.31, La 2.50, La 2.52, La 2.53", "angles_at_X_from_M_degrees": [98, 103, 124], "distances_Å": {"M–X": 2.31}, "Bader_charges": {"M": 2.01, "X": -1.38}, "gap_at_Γ_eV": {"r²SCAN+rVV10": 3.71, "PBE0-D3(BJ)": 5.51}}, "before the top": {"distances_Å": {"M–X": 2.31, "M–Y": 3.31, "Y–H": 0.76, "X–H": 2.94}, "Bader_charges": {"M": 2.01, "X": -1.37, "Y": -0.03, "H": -0.03}, "Y's_neighbours_Å": "H 0.76, La 2.64", "gap_at_Γ_eV": {"r²SCAN+rVV10": 3.74, "PBE0-D3(BJ)": 5.54}}, "top": {"distances_Å": {"M–X": 2.43, "M–Y": 2.54, "Y–H": 0.88, "X–H": 1.4}, "Bader_charges": {"M": 2.04, "X": -1.31, "Y": -0.39, "H": 0.29}, "other_bonds_changed": {"made": {"La–O(X)": 1, "La–H(Y)": 1}, "parted": {"La–O(X)": 1, "La–O": 1}}, "gap_at_Γ_eV": {"r²SCAN+rVV10": 3.87, "PBE0-D3(BJ)": 5.71}}, "products": {"distances_Å": {"M–X": 2.6, "M–Y": 2.31, "Y–H": 2.82, "X–H": 0.99}, "Bader_charges": {"M": 2.04, "X": -1.37, "Y": -0.64, "H": 0.6}, "Y's_neighbours_Å": "La 2.31, La 2.32, La 2.39", "other_bonds_changed": {"made": {"La–O(X)": 1, "La–H(Y)": 2}, "parted": {"La–O(X)": 2, "La–O": 1}}, "gap_at_Γ_eV": {"r²SCAN+rVV10": 3.83, "PBE0-D3(BJ)": 5.6}}, "atoms_about_M_at_the_top_Å": "La(M) 0.00 0.00 0.00; O 0.11 1.01 2.02; O -0.24 1.86 -1.43; H(H) 2.12 0.82 -0.76; O 1.33 -1.92 0.66; O(X) 1.75 -0.17 -1.67; O -1.28 -1.60 -1.32; H(Y) 2.07 1.45 -0.15; La 0.14 -0.46 -3.43; La 3.26 -1.79 -1.05; La 1.68 2.84 -2.29; O 2.15 3.60 1.44; O 1.55 1.29 -4.15; O 4.65 0.03 -0.26; La 4.15 2.33 0.57", "rates": {"25 °C": {"log10_prefactor_per_s": 13.1, "log10_rate_once_there_per_s": 7.4, "log10_rate_at_1_bar_per_s": -7.9, "its_range_over_the_methods": [-9.9, -6.4], "free_energy_of_reaction_eV": 0.92}, "400 °C": {"log10_prefactor_per_s": 12.8, "log10_rate_once_there_per_s": 10.3, "log10_rate_at_1_bar_per_s": 0.1, "its_range_over_the_methods": [-0.8, 0.7], "free_energy_of_reaction_eV": 1.41}, "900 °C": {"log10_prefactor_per_s": 12.6, "log10_rate_once_there_per_s": 11.2, "log10_rate_at_1_bar_per_s": 2.8, "its_range_over_the_methods": [2.3, 3.2], "free_energy_of_reaction_eV": 2.06}}}}, {"cell": 2, "atoms_M_and_X": [41, 67], "chosen_for": "being typical", "outcome": "The path has one saddle. M and X stay bonded in the products.", "over_the_free_gas_and_the_bare_film_eV": {"before the top": {"r²SCAN+rVV10": 0.51, "r²SCAN": 0.62, "rev-vdW-DF2": 0.56, "PBE0-D3(BJ)": 0.43}, "top": {"r²SCAN+rVV10": 0.96, "r²SCAN": 1.07, "rev-vdW-DF2": 1.04, "PBE0-D3(BJ)": 0.84}, "products": {"r²SCAN+rVV10": 0.94, "r²SCAN": 1.06, "rev-vdW-DF2": 1.05, "PBE0-D3(BJ)": 0.8}}, "barrier_eV": {"r²SCAN+rVV10": 0.45, "r²SCAN": 0.45, "rev-vdW-DF2": 0.48, "PBE0-D3(BJ)": 0.41}, "r²SCAN+rVV10": {"zero-point_energies_to_add_eV": {"before the top": 0.18, "top": 0.1, "products": 0.14}, "top's_imaginary_wavenumber_with_the_rest_of_the_film_held_per_cm": 52, "bare_film": {"M's_neighbours_Å": "O 2.37, O 2.41, O 2.43, O 2.44, O 2.49, O 2.59, O 2.77", "X's_neighbours_Å": "La 2.26, La 2.27, La 2.41", "angles_at_X_from_M_degrees": [104, 122], "distances_Å": {"M–X": 2.41}, "Bader_charges": {"M": 2.09, "X": -1.36}, "gap_at_Γ_eV": {"r²SCAN+rVV10": 3.71, "PBE0-D3(BJ)": 5.51}}, "before the top": {"distances_Å": {"M–X": 2.41, "M–Y": 2.6, "Y–H": 0.77, "X–H": 2.63}, "Bader_charges": {"M": 2.1, "X": -1.37, "Y": 0.06, "H": -0.1}, "Y's_neighbours_Å": "H 0.77, La 2.60, La 2.65", "other_bonds_changed": {"made": {"La–O": 2}, "parted": {"La–O": 2}}, "gap_at_Γ_eV": {"r²SCAN+rVV10": 3.68, "PBE0-D3(BJ)": 5.49}}, "top": {"distances_Å": {"M–X": 2.62, "M–Y": 2.66, "Y–H": 1.05, "X–H": 1.18}, "Bader_charges": {"M": 2.1, "X": -1.34, "Y": -0.49, "H": 0.38}, "other_bonds_changed": {"made": {"La–O": 3}, "parted": {"La–O": 2}}, "gap_at_Γ_eV": {"r²SCAN+rVV10": 3.63, "PBE0-D3(BJ)": 5.34}}, "products": {"distances_Å": {"M–X": 2.69, "M–Y": 2.65, "Y–H": 1.18, "X–H": 1.08}, "Bader_charges": {"M": 2.1, "X": -1.36, "Y": -0.55, "H": 0.46}, "Y's_neighbours_Å": "La 2.62, La 2.65, La 2.71", "other_bonds_changed": {"made": {"La–O": 3}, "parted": {"La–O": 3}}, "gap_at_Γ_eV": {"r²SCAN+rVV10": 3.55, "PBE0-D3(BJ)": 5.22}}, "atoms_about_M_at_the_top_Å": "La(M) 0.00 0.00 0.00; O 1.26 -0.58 1.99; O -0.75 -1.31 -1.93; O -1.89 1.26 -0.93; O 1.07 2.20 -0.34; H(H) -0.64 -2.27 0.73; O 2.37 -0.54 -0.67; O(X) -1.65 -1.76 1.04; H(Y) 0.23 -2.64 0.27; O -1.07 1.47 1.96; La -2.20 -3.06 -0.96; La -2.93 -0.76 2.72; La 1.16 -2.76 2.78; O 2.11 -4.05 0.95; O -1.39 -4.91 0.27; La 0.66 -5.06 -0.75", "rates": {"25 °C": {"log10_prefactor_per_s": 14.2, "log10_rate_once_there_per_s": 6.6, "log10_rate_at_1_bar_per_s": -10.4, "its_range_over_the_methods": [-12.4, -8.4], "free_energy_of_reaction_eV": 1.39}, "400 °C": {"log10_prefactor_per_s": 13.4, "log10_rate_once_there_per_s": 10.1, "log10_rate_at_1_bar_per_s": -1.1, "its_range_over_the_methods": [-2.0, -0.2], "free_energy_of_reaction_eV": 1.88}, "900 °C": {"log10_prefactor_per_s": 13.2, "log10_rate_once_there_per_s": 11.2, "log10_rate_at_1_bar_per_s": 2.1, "its_range_over_the_methods": [1.6, 2.6], "free_energy_of_reaction_eV": 2.54}}}, "doubts": ["Some of these results are doubtful; see the notes after them."], "notes_on_the_results": {"doubts": ["With the gas taken from the path's start, the film relaxes to a form 0.15 eV over its first, so energies over the bare film may be too high by as much, and the barrier off by as much.", "With the final settings the products lie 0.01 eV under the top, so they would hardly last, and this top doesn't count as the lowest."]}}, {"cell": 3, "atoms_M_and_X": [8, 96], "chosen_for": "a low top", "no_result": "r²SCAN+rVV10 gave no result here. The search hadn't ended after 71 DFT calculations."}, {"cell": 3, "atoms_M_and_X": [16, 65], "chosen_for": "being typical", "no_result": "r²SCAN+rVV10 gave no result here. The search hadn't ended after 63 DFT calculations."}, {"cell": 3, "atoms_M_and_X": [29, 43], "chosen_for": "being typical", "outcome": "With the bond already open, the molecule falls apart. It was let go from a structure that the potential had relaxed with the molecule held together, which is no minimum, and which r²SCAN+rVV10 at 400 eV puts about 1.0 eV over the free gas. ", "over_the_free_gas_and_the_bare_film_eV": {"products": {"r²SCAN+rVV10": 0.44, "r²SCAN": 0.55, "rev-vdW-DF2": 0.56, "PBE0-D3(BJ)": 0.2}}, "r²SCAN+rVV10": {"zero-point_energies_to_add_eV": {"products": 0.2}, "bare_film": {"M's_neighbours_Å": "O 2.37, O 2.41, O 2.45, O 2.58, O 2.66, O 2.78, O 2.86, O 3.10", "X's_neighbours_Å": "La 2.25, La 2.44, La 2.57, La 2.86", "angles_at_X_from_M_degrees": [92, 93, 159], "distances_Å": {"M–X": 2.86}, "Bader_charges": {"M": 2.1, "X": -1.37}, "gap_at_Γ_eV": {"r²SCAN+rVV10": 3.56, "PBE0-D3(BJ)": 5.41}}, "products": {"distances_Å": {"M–X": 3.53, "M–Y": 2.38, "Y–H": 1.4, "X–H": 0.99}, "Bader_charges": {"M": 2.04, "X": -1.39, "Y": -0.61, "H": 0.59}, "Y's_neighbours_Å": "La 2.33, La 2.38, La 2.54", "other_bonds_changed": {"made": {"La–H(Y)": 1, "La–O": 1, "La–O(X)": 1}, "parted": {"La–O(X)": 1}}, "gap_at_Γ_eV": {"r²SCAN+rVV10": 3.51, "PBE0-D3(BJ)": 5.25}}, "atoms_about_M_in_the_products_Å": "La(M) 0.00 0.00 0.00; O -1.77 -0.14 -1.49; H(Y) 0.97 -1.93 1.01; O 1.02 1.11 -1.85; O 1.22 1.80 1.01; O -1.79 1.67 1.00; O 0.55 -2.13 -1.58; H(H) 2.24 -1.82 0.41; O -1.56 -2.04 1.54; O 0.25 -0.15 3.05; O(X) 3.17 -1.48 0.45; La -0.66 -3.54 -0.08; La 2.79 -0.13 2.54; La 0.27 -2.65 3.11; O 0.50 -4.62 1.84; La 5.23 -0.62 -0.52; O 3.23 -4.50 -0.48; La 4.07 -3.53 1.70", "rates": {"25 °C": {"free_energy_of_reaction_eV": 0.95}, "400 °C": {"free_energy_of_reaction_eV": 1.45}, "900 °C": {"free_energy_of_reaction_eV": 2.11}}}}, {"cell": 3, "atoms_M_and_X": [36, 92], "chosen_for": "a low top", "outcome": "The path has one saddle. M and X stay bonded in the products.", "over_the_free_gas_and_the_bare_film_eV": {"before the top": {"r²SCAN+rVV10": 0.01, "r²SCAN": 0.13, "rev-vdW-DF2": 0.06, "PBE0-D3(BJ)": -0.06}, "top": {"r²SCAN+rVV10": 0.11, "r²SCAN": 0.23, "rev-vdW-DF2": 0.18, "PBE0-D3(BJ)": 0.05}, "products": {"r²SCAN+rVV10": -0.22, "r²SCAN": -0.1, "rev-vdW-DF2": -0.07, "PBE0-D3(BJ)": -0.41}}, "barrier_eV": {"r²SCAN+rVV10": 0.1, "r²SCAN": 0.1, "rev-vdW-DF2": 0.12, "PBE0-D3(BJ)": 0.11}, "r²SCAN+rVV10": {"zero-point_energies_to_add_eV": {"before the top": 0.17, "top": 0.1, "products": 0.18}, "top's_imaginary_wavenumber_with_the_rest_of_the_film_held_per_cm": 332, "bare_film": {"M's_neighbours_Å": "O 2.34, O 2.40, O 2.44, O 2.44, O 2.51, O 2.66", "X's_neighbours_Å": "La 2.36, La 2.44, La 2.69, La 2.73", "angles_at_X_from_M_degrees": [90, 119, 137], "distances_Å": {"M–X": 2.44}, "Bader_charges": {"M": 2.08, "X": -1.41}, "gap_at_Γ_eV": {"r²SCAN+rVV10": 3.56, "PBE0-D3(BJ)": 5.41}}, "before the top": {"distances_Å": {"M–X": 2.48, "M–Y": 2.67, "Y–H": 0.77, "X–H": 2.2}, "Bader_charges": {"M": 2.08, "X": -1.39, "Y": -0.1, "H": 0.05}, "Y's_neighbours_Å": "H 0.77, La 2.61, La 2.67, La 2.71", "gap_at_Γ_eV": {"r²SCAN+rVV10": 3.67, "PBE0-D3(BJ)": 5.52}}, "top": {"distances_Å": {"M–X": 2.54, "M–Y": 2.67, "Y–H": 0.89, "X–H": 1.44}, "Bader_charges": {"M": 2.08, "X": -1.35, "Y": -0.39, "H": 0.28}, "gap_at_Γ_eV": {"r²SCAN+rVV10": 3.65, "PBE0-D3(BJ)": 5.5}}, "products": {"distances_Å": {"M–X": 2.61, "M–Y": 2.64, "Y–H": 1.48, "X–H": 1.01}, "Bader_charges": {"M": 2.08, "X": -1.37, "Y": -0.64, "H": 0.53}, "Y's_neighbours_Å": "La 2.50, La 2.58, La 2.64", "other_bonds_changed": {"made": {"La–H(Y)": 1}}, "gap_at_Γ_eV": {"r²SCAN+rVV10": 3.63, "PBE0-D3(BJ)": 5.46}}, "atoms_about_M_at_the_top_Å": "La(M) 0.00 0.00 0.00; O 1.50 -1.47 -0.99; O 1.50 1.67 -0.86; O -0.49 -2.09 1.13; H(H) -1.43 1.97 0.48; O 1.12 0.30 2.22; O(X) -2.27 1.09 -0.30; O -1.41 -1.53 -1.64; H(Y) -0.78 2.38 0.93; La -2.25 0.21 -2.94; La 1.53 3.72 0.33; La -4.06 0.64 1.28; O 1.01 3.74 2.65; La -3.27 3.42 -1.28; La -1.62 3.81 2.87; O -2.84 4.44 0.80", "rates": {"25 °C": {"log10_prefactor_per_s": 13.8, "log10_rate_once_there_per_s": 12.2, "log10_rate_at_1_bar_per_s": 4.1, "its_range_over_the_methods": [2.0, 5.0], "free_energy_of_reaction_eV": 0.26}, "400 °C": {"log10_prefactor_per_s": 13.3, "log10_rate_once_there_per_s": 12.6, "log10_rate_at_1_bar_per_s": 5.4, "its_range_over_the_methods": [4.5, 5.9], "free_energy_of_reaction_eV": 0.76}, "900 °C": {"log10_prefactor_per_s": 13.1, "log10_rate_once_there_per_s": 12.6, "log10_rate_at_1_bar_per_s": 6.0, "its_range_over_the_methods": [5.4, 6.2], "free_energy_of_reaction_eV": 1.41}}}}], "run_times": ["r²SCAN+rVV10 relaxation of the film alone, in VASP, 3 runs (105 atoms): 700 to 2,039 s each on 16 vCPUs (AMD EPYC).", "a search for the reaction's paths with the learned potential PET-MAD and D3(BJ), 3 runs (107 atoms): 3,460 to 9,479 s each on 8 vCPUs (AMD EPYC, Intel Xeon).", "r²SCAN+rVV10 search for the saddle and its two sides, in VASP, with the learned potential PET-MAD choosing the steps, 8 runs (107 atoms): 2,637 to 29,439 s each on 16 vCPUs (AMD EPYC).", "r²SCAN+rVV10 relaxation of the products, in VASP, with the learned potential PET-MAD choosing the steps, 8 runs (107 atoms): 1,013 to 18,474 s each on 16 vCPUs (AMD EPYC, Intel Xeon).", "r²SCAN+rVV10 relaxation of the film once the gas is taken out, in VASP, with the learned potential PET-MAD choosing the steps, 5 runs (105 atoms): 859 to 6,309 s each on 16 vCPUs (AMD EPYC, Intel Xeon).", "a search for the molecule's other poses with the learned potential PET-MAD and D3(BJ), 4 runs (107 atoms): 59 to 114 s each on 4 vCPUs (AMD EPYC).", "single points in r²SCAN+rVV10, then rev-vdW-DF2, then r²SCAN, then PBE0-D3(BJ), in VASP, 17 runs (2 to 107 atoms): 162 to 16,553 s each on 16 vCPUs (AMD EPYC, Intel Xeon).", "r²SCAN+rVV10 vibrations of the reacting atoms, by finite differences, in VASP, 18 runs (105 to 107 atoms): 2,089 to 5,521 s each on 16 vCPUs (AMD EPYC, Intel Xeon).", "r²SCAN+rVV10 single points with no spin, opposed spins and as a triplet, in VASP, 9 runs (107 atoms): 2,121 to 5,378 s each on 16 vCPUs (AMD EPYC, Intel Xeon).", "r²SCAN+rVV10 relaxation of the intact molecule, in VASP, with the learned potential PET-MAD choosing the steps (107 atoms): 432 s on 16 vCPUs (AMD EPYC).", "r²SCAN+rVV10 relaxation and vibrations of the free gas, in VASP (2 atoms): 198 s on 16 vCPUs (AMD EPYC)."]}